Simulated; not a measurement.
{"subject": "Diffusion of Ru as an interstitial along the Σ7 (21-30) twin boundary of TaN (WC type)", "series": ["Interstitials diffusing along the Σ7 (21-30) twin boundary of TaN (WC type), in which the moving element changes", "Diffusion of Ru as an interstitial along grain boundaries of TaN (WC type), in which the boundary changes"], "method": "Plane-wave PAW r²SCAN, at a cutoff of 510 eV, with no spin–orbit coupling, zero-point energy, tunnelling or entropy. The periodic cell has 208 sites and one defect, 9.7 Å from its images. Its size is fixed, as are the atoms at its second boundary, 13.0 Å away. The perfect crystal's cell has 128 sites, and meshes that are about as dense. The perfect crystal's lowest form was also relaxed in r²SCAN in a cell of 432 sites. That changes its lowest energy by -0.20 eV in r²SCAN, and the segregation energies count from there. PBEsol and RPBE take r²SCAN's change. The perfect crystal's barriers are still the smaller cell's. A learned potential proposed the defect's forms and the hops between them, some of several atoms at once, within about 4.5 Å of the boundary. An optimiser of ours then relaxed on r²SCAN's forces the forms that might be lowest, and the forms and saddles of the lowest routes, aiming at 0.03 eV/Å, on 4 k-points and with a Gaussian smearing of 0.25 eV. Those runs had no spin. Hops in which atoms pass from site to site in a ring round the cell were left out. Each relaxed hop was traced from end to end, in steps that move no atom by more than about 1 Å, so a short one may have no points but its ends and its top. No frequencies were calculated. Each energy is a single point on 23 k-points, with a search for lower electronic states, extrapolated from a smearing of 0.15 eV. There the program solves a few k-points and interpolates to the rest, and the search's trials take a coarser mesh. The other methods are such single points on r²SCAN's deciding structures, on 23 k-points, scaled to their own volume of TaN: PBEsol (480 eV, lengths × 0.9954) and RPBE (480 eV, lengths × 1.0098). Lengths, charges and moments are r²SCAN's. A route is a chain of hops that carries Ru on without end, at least partly along the named direction, and its migration barrier is its highest point over that defect's lowest form. Each migration barrier counts from the lowest state in its own cell, so where the boundary binds the mover it can have a higher one than the crystal and still carry more.", "known_errors": "In random cases without a gap, a second search, twice as hard and on another potential, changed the easiest direction's value by 0.03 eV on average (2% of the mean value), and by over 0.1 eV in 4 of 32, and the other direction's by 0.02 eV on average (1% of the mean value), and by over 0.1 eV in 3 of 32. In tests, mostly of metals' grain boundaries, a new search in a cell of about twice the area changed the easiest direction's value by 0.15 eV on average (8% of the mean value), and by over 0.1 eV in 7 of 12, and the other direction's by 0.13 eV on average (6% of the mean value), and by over 0.1 eV in 3 of 11. One ordered boundary or interface at 0 K isn't a real one, which is more disordered and has many routes. ", "lab_check": "Too few measurements could be compared to pass or fail our migration barriers in conducting compounds. The mean error of r²SCAN was 1.56 eV for 3 loosely measured activation energies of guests in films of TiN (205% of their size, with all of ours too high). Such measurements disagree widely, and a film may have open gaps between its grains.", "clean_boundary": {"method": "r²SCAN", "crystal": "WC type", "sigma": 7, "disorientation_deg": 38.21, "energy_J_m2": 2.008, "excess_volume_A": 0.55, "work_of_separation_J_m2": 4.87, "roomiest_hole_radius_A": 2.34, "roomiest_hole_radius_in_the_bulk_A": 1.84, "repeat_in_coincidence_cells": 1, "found_by": "A search of 1,916 trials on interatomic potentials, ranked by the learned PET-MAD, varied the grains' slide, the boundary's number of atoms and its repeat, at the crystal's composition. r²SCAN relaxed the lowest candidates, and this is the lowest of those that ended soundly, or the simplest that ties with it. Another form lies within 3% of its energy.", "parted_faces": "That work of separation is to the faces that its cut leaves. "}, "doubts": ["Some of these results are doubtful; see the notes after them."], "in_the_perfect_crystal": [{"defect": "Ru as an interstitial", "searched": {"PET-MAD": {"starts": 31, "forms": 4, "paths": 116}, "r²SCAN": {"forms": 2, "paths": 7, "further_tops_looked_at": 3}}, "forms": [{"form": "A", "Ru": {"neighbours_A": {"N": [1.92, 2.01, 2.12], "Ta": [2.3, 2.3, 2.43, 2.43, 2.51, 2.51]}, "next_atom_beyond_those_A": 3.22, "Voronoi_volume_A3": 9.5, "Bader_charge_e": -0.64}, "over_the_lowest_form_eV": {"r²SCAN": 0.0}}, {"form": "B", "Ru": {"neighbours_A": {"N": [1.95], "Ta": [2.35, 2.39, 2.39, 2.43, 2.43, 2.46]}, "next_atom_beyond_those_A": 2.98, "Voronoi_volume_A3": 11.9, "Bader_charge_e": -0.79, "moment_muB": 0.13}, "antisites": ["Ru on N"], "atoms_between_sites": ["N"], "host_atoms_well_off_their_sites": 1, "over_the_lowest_form_eV": {"r²SCAN": 1.57}}], "main_hops": [{"hop": 1, "between_forms": ["A", "A"], "atoms_that_move_A": [["N", 1.03]], "N_at_the_top": {"neighbours_A": {"Ru": [1.95], "Ta": [1.98, 2.08]}, "next_atom_beyond_those_A": 2.34, "Voronoi_volume_A3": 10.1, "Bader_charge_e": -1.5}, "top_over_its_two_ends_eV": {"r²SCAN": [0.29, 0.29]}, "top_over_the_lowest_form_eV": {"r²SCAN": 0.29}}, {"hop": 2, "between_forms": ["B", "A"], "atoms_that_move_A": [["N", 1.83], ["Ru", 1.73]], "Ru_at_the_top": {"neighbours_A": {"N": [2.04, 2.13, 2.21], "Ta": [2.31, 2.32, 2.36, 2.36]}, "next_atom_beyond_those_A": 2.73, "Voronoi_volume_A3": 10.6, "Bader_charge_e": -0.69}, "top_over_its_two_ends_eV": {"r²SCAN": [0.53, 2.1]}, "top_over_the_lowest_form_eV": {"r²SCAN": 2.1}}], "lowest_route_in_any_direction": {"hops_in_a_repeat": 3, "repeat_A": 2.93, "highest_hop": 2, "migration_barrier_eV": {"r²SCAN": 2.1, "PBEsol": 2.0, "RPBE": 1.95}}}], "at_the_boundary": [{"defect": "Ru as an interstitial", "searched": {"PET-MAD": {"starts": 140, "forms": 85, "paths": 431}, "r²SCAN": {"forms": 28, "paths": 33, "further_tops_looked_at": 13}}, "forms": [{"form": "A", "Ru": {"height_A": 0.05, "neighbours_A": {"N": [2.07, 2.07]}, "next_atom_beyond_those_A": 2.41, "Voronoi_volume_A3": 13.0, "Bader_charge_e": -1.03}, "atoms_between_sites": ["N", "Ru"], "host_atoms_well_off_their_sites": 1, "over_the_lowest_form_eV": {"r²SCAN": 0.0}}, {"form": "B", "Ru": {"height_A": 0.04, "neighbours_A": {"N": [2.05, 2.07]}, "next_atom_beyond_those_A": 2.4, "Voronoi_volume_A3": 13.0, "Bader_charge_e": -1.01}, "atoms_between_sites": ["N", "Ru"], "host_atoms_well_off_their_sites": 1, "over_the_lowest_form_eV": {"r²SCAN": 0.09}}, {"form": "C", "Ru": {"height_A": 1.34, "neighbours_A": {"N": [2.14, 2.36], "Ta": [2.37, 2.46, 2.47, 2.57, 2.8]}, "next_atom_beyond_those_A": 2.88, "Voronoi_volume_A3": 13.8, "Bader_charge_e": -0.95}, "over_the_lowest_form_eV": {"r²SCAN": 0.81}}, {"form": "D", "Ru": {"height_A": 0.17, "neighbours_A": {"N": [1.97, 2.0, 2.08]}, "next_atom_beyond_those_A": 2.49, "Voronoi_volume_A3": 11.5, "Bader_charge_e": -0.43}, "atoms_between_sites": ["N", "Ru"], "host_atoms_well_off_their_sites": 1, "over_the_lowest_form_eV": {"r²SCAN": 2.56}}, {"form": "E", "Ru": {"height_A": 1.23, "neighbours_A": {"N": [2.11, 2.17, 2.24, 2.45], "Ta": [2.38, 2.44, 2.52, 2.55]}, "next_atom_beyond_those_A": 2.88, "Voronoi_volume_A3": 11.3, "Bader_charge_e": -0.29}, "atoms_between_sites": ["N", "N", "Ru"], "host_atoms_well_off_their_sites": 2, "over_the_lowest_form_eV": {"r²SCAN": 3.39}}, {"form": "F", "Ru": {"height_A": 0.68, "neighbours_A": {"N": [1.94, 1.97], "Ta": [2.23]}, "next_atom_beyond_those_A": 2.66, "Voronoi_volume_A3": 12.7, "Bader_charge_e": -0.45}, "atoms_between_sites": ["N", "Ru", "Ta"], "host_atoms_well_off_their_sites": 2, "over_the_lowest_form_eV": {"r²SCAN": 4.39}}, {"form": "G", "Ru": {"height_A": 0.04, "neighbours_A": {"N": [1.96, 1.97, 2.0], "Ta": [2.25]}, "next_atom_beyond_those_A": 2.61, "Voronoi_volume_A3": 12.1, "Bader_charge_e": 0.07}, "antisites": ["Ru on Ta"], "atoms_between_sites": ["N", "Ta"], "host_atoms_well_off_their_sites": 2, "over_the_lowest_form_eV": {"r²SCAN": 4.51}}, {"form": "H", "Ru": {"height_A": 0.6, "neighbours_A": {"N": [1.97, 2.01]}, "next_atom_beyond_those_A": 2.36, "Voronoi_volume_A3": 13.1, "Bader_charge_e": -0.38}, "atoms_between_sites": ["N", "N", "Ru", "Ta"], "host_atoms_well_off_their_sites": 3, "over_the_lowest_form_eV": {"r²SCAN": 5.25}}, {"form": "I", "Ru": {"height_A": 0.81, "neighbours_A": {"N": [2.2, 2.23], "Ta": [2.24, 2.26, 2.41, 2.58]}, "next_atom_beyond_those_A": 2.79, "Voronoi_volume_A3": 13.5, "Bader_charge_e": -0.79}, "atoms_between_sites": ["N", "N", "Ru", "Ta"], "host_atoms_well_off_their_sites": 3, "over_the_lowest_form_eV": {"r²SCAN": 6.4}}], "main_hops": [{"hop": 1, "between_forms": ["C", "C"], "atoms_that_move_A": [["Ru", 1.59]], "Ru_at_the_top": {"height_A": 1.19, "neighbours_A": {"N": [2.1, 2.52], "Ta": [2.31, 2.37, 2.57, 2.62]}, "next_atom_beyond_those_A": 2.8, "Voronoi_volume_A3": 14.5, "Bader_charge_e": -1.11}, "top_over_its_two_ends_eV": {"r²SCAN": [0.14, 0.14]}, "top_over_the_lowest_form_eV": {"r²SCAN": 0.95}}, {"hop": 2, "between_forms": ["C", "C"], "atoms_that_move_A": [["Ru", 1.3]], "Ru_at_the_top": {"height_A": 1.29, "neighbours_A": {"N": [2.33, 2.34, 2.78, 2.79], "Ta": [2.44, 2.54, 2.54, 2.55, 2.62, 2.62]}, "next_atom_beyond_those_A": 3.14, "Voronoi_volume_A3": 13.4, "Bader_charge_e": -0.94}, "top_over_its_two_ends_eV": {"r²SCAN": [0.16, 0.16]}, "top_over_the_lowest_form_eV": {"r²SCAN": 0.97}}, {"hop": 3, "between_forms": ["G", "D"], "atoms_that_move_A": [["Ru", 2.28], ["Ta", 1.38]], "Ru_at_the_top": {"height_A": 0.21, "neighbours_A": {"N": [1.89, 1.96, 2.16]}, "next_atom_beyond_those_A": 2.39, "Voronoi_volume_A3": 11.3, "Bader_charge_e": 0.26}, "top_over_its_two_ends_eV": {"r²SCAN": [1.2, 3.15]}, "top_over_the_lowest_form_eV": {"r²SCAN": 5.71}}, {"hop": 4, "between_forms": ["E", "I"], "atoms_that_move_A": [["Ru", 2.13]], "Ru_at_the_top": {"height_A": 0.77, "neighbours_A": {"Ta": [2.2, 2.28, 2.37, 2.6, 2.71], "N": [2.59, 2.64, 2.76]}, "next_atom_beyond_those_A": 2.86, "Voronoi_volume_A3": 13.7, "Bader_charge_e": -0.93}, "top_over_its_two_ends_eV": {"r²SCAN": [3.52, 0.52]}, "top_over_the_lowest_form_eV": {"r²SCAN": 6.91}}, {"hop": 5, "between_forms": ["F", "H"], "atoms_that_move_A": [["N", 2.13]], "N_at_the_top": {"height_A": 0.35, "neighbours_A": {"Ta": [1.91, 1.92, 2.1]}, "next_atom_beyond_those_A": 2.77, "Voronoi_volume_A3": 13.5, "Bader_charge_e": -1.6}, "top_over_its_two_ends_eV": {"r²SCAN": [2.81, 1.95]}, "top_over_the_lowest_form_eV": {"r²SCAN": 7.2}}, {"hop": 6, "between_forms": ["H", "I"], "atoms_that_move_A": [["Ta", 2.13], ["Ru", 1.41]], "Ru_at_the_top": {"height_A": 1.1, "neighbours_A": {"N": [2.01, 2.3], "Ta": [2.16, 2.32, 2.42, 2.54]}, "next_atom_beyond_those_A": 2.79, "Voronoi_volume_A3": 11.7, "Bader_charge_e": -0.86}, "top_over_its_two_ends_eV": {"r²SCAN": [2.04, 0.89]}, "top_over_the_lowest_form_eV": {"r²SCAN": 7.29}}], "lowest_route_along_[0001]": {"hops_in_a_repeat": 2, "repeat_A": {"[0001]": 2.88, "[4-510]": 0.0}, "highest_hop": 2, "migration_barrier_eV": {"r²SCAN": 0.97, "PBEsol": 0.83, "RPBE": 0.89}}, "lowest_route_along_[4-510]": {"hops_in_a_repeat": 12, "repeat_A": {"[0001]": 2.88, "[4-510]": 7.77}, "highest_hop": 6, "migration_barrier_eV": {"r²SCAN": 7.29, "PBEsol": 7.0, "RPBE": 6.64}}}], "result": {"in the perfect crystal": {"migration_barrier_eV": {"r²SCAN": 2.1, "PBEsol": 2.0, "RPBE": 1.95}}, "along [0001]": {"migration_barrier_eV": {"r²SCAN": 0.97, "PBEsol": 0.83, "RPBE": 0.89}}, "along [4-510]": {"migration_barrier_eV": {"r²SCAN": 7.29, "PBEsol": 7.0, "RPBE": 6.64}}, "segregation_energy_eV_negative_if_bound": {"r²SCAN": -9.34, "PBEsol": -9.0, "RPBE": -8.51}, "easiest_top_over_the_lowest_state_in_the_perfect_crystal_eV": {"r²SCAN": -8.36, "PBEsol": -8.17, "RPBE": -7.62}, "easiest_direction_less_the_perfect_crystal_eV": {"r²SCAN": -1.13, "PBEsol": -1.18, "RPBE": -1.07}, "agreement": "The methods agree on the sign. In r²SCAN, PBEsol and RPBE the migration barrier is lower along the boundary. They span 0.11 eV, or 9% of the largest.", "with_the_segregation_energy_counted": {"about": "That difference plus the segregation energy is the change in the activation energy of the flux that this defect carries, while it's dilute and in equilibrium with the perfect crystal. A strongly bound one soon fills its sites, and then gains less. Another defect may carry more.", "easiest_direction_less_the_perfect_crystal_eV": {"r²SCAN": -10.46, "PBEsol": -10.18, "RPBE": -9.57}, "agreement": "The methods agree on the sign. In r²SCAN, PBEsol and RPBE that flux has a lower activation energy along the boundary. They span 0.89 eV, or 9% of the largest."}, "log10_rates": {"about": "The common logarithm of (kT/h) exp(−E/kT), per second, with that migration barrier as E. The prefactor is assumed, and entropies and correlation are left out, so it may be off by a few powers of ten. It's for a defect that is already there.", "at_100_C": {"easiest direction": {"r²SCAN": -0.2, "PBEsol": 1.7, "RPBE": 0.9, "spread": 1.9}, "perfect crystal": {"r²SCAN": -15.5, "PBEsol": -14.1, "RPBE": -13.4, "spread": 2.1}}, "at_400_C": {"easiest direction": {"r²SCAN": 5.9, "PBEsol": 6.9, "RPBE": 6.5, "spread": 1.0}, "perfect crystal": {"r²SCAN": -2.6, "PBEsol": -1.8, "RPBE": -1.5, "spread": 1.1}}}}, "structures": {"of": "Ru as an interstitial, at the boundary, relaxed in r²SCAN", "cell_A": [[5.7695, 7.7693, 0.0], [-5.7695, 7.7693, 0.0], [0.0, 0.0, 26.0802]], "boundary_at_z_A": 13.04, "symbols": "Ta N Ta Ta N N Ta Ta N Ta Ta N N Ta Ta N Ta Ta N N Ta Ta N Ta Ta N N Ta N Ta N Ta N Ta N Ta N Ta N Ta N Ta N Ta N Ta N Ta N N Ta Ta N Ta N Ta N Ta N Ta N Ta N Ta N Ta N Ta N Ta N Ta N N Ta N Ta N Ta N Ta N Ta N Ta N Ta N Ta N Ta N Ta N N Ta Ta N Ta N Ta N Ta N Ta N Ta N Ta N Ta N Ta N Ta N Ta N N Ta N Ta N Ta N Ta N Ta N Ta N Ta N Ta N Ta N Ta N N Ta Ta N Ta N Ta N Ta N Ta N Ta N Ta N Ta N Ta N Ta N Ta N N Ta N Ta N Ta N Ta N Ta N Ta N Ta N Ta N Ta N Ta N N Ta Ta N Ta N Ta N Ta N Ta N Ta N Ta N Ta N Ta N Ta N Ta N Ru", "lowest_form_A": [[-1.44, 10.6, 0.33], [-1.44, 12.62, 1.13], [-1.44, 14.56, 1.42], [-1.44, 12.93, 24.48], [-1.44, 9.42, 24.72], [-2.88, 11.55, 25.09], [-2.88, 7.93, 25.13], [1.44, 2.83, 0.33], [1.44, 4.85, 1.13], [1.44, 6.79, 1.42], [1.44, 5.16, 24.48], [1.44, 1.65, 24.72], [0.0, 3.78, 25.09], [0.0, 0.16, 25.13], [1.44, 10.6, 0.33], [1.44, 12.62, 1.13], [1.44, 14.56, 1.42], [1.44, 12.93, 24.48], [1.44, 9.42, 24.72], [0.0, 11.55, 25.09], [0.0, 7.93, 25.13], [4.33, 10.6, 0.33], [4.33, 12.62, 1.13], [4.33, 14.56, 1.42], [4.33, 12.93, 24.48], [4.33, 9.42, 24.72], [2.88, 11.55, 25.09], [2.88, 7.93, 25.13], [-1.44, 10.38, 2.39], [-2.88, 11.98, 2.54], [-1.44, 15.43, 3.28], [-2.88, 9.24, 3.46], [-1.44, 12.61, 4.13], [-2.88, 14.27, 4.41], [-1.44, 9.81, 5.08], [-2.88, 11.49, 5.4], [-1.44, 14.81, 6.02], [-2.88, 8.72, 6.35], [-1.44, 12.04, 7.0], [-2.88, 13.72, 7.31], [-1.44, 9.28, 7.96], [-2.88, 10.96, 8.29], [-1.45, 14.25, 8.9], [-2.88, 8.16, 9.22], [-1.43, 11.61, 9.74], [-2.88, 13.14, 10.25], [-1.43, 8.49, 10.76], [-1.4, 10.39, 11.39], [-1.44, 13.92, 11.69], [-2.86, 11.74, 12.05], [-2.91, 15.38, 12.05], [-1.44, 12.74, 13.4], [-1.44, 10.67, 14.21], [-1.43, 8.73, 14.47], [-1.46, 12.89, 15.49], [-2.86, 11.32, 15.64], [-1.44, 7.87, 16.35], [-2.89, 14.05, 16.57], [-1.44, 10.7, 17.23], [-2.88, 9.03, 17.5], [-1.44, 13.49, 18.17], [-2.88, 11.82, 18.51], [-1.44, 8.49, 19.11], [-2.88, 14.6, 19.44], [-1.44, 11.27, 20.09], [-2.88, 9.6, 20.4], [-1.44, 14.03, 21.04], [-2.88, 12.37, 21.4], [-1.44, 9.06, 21.98], [-2.88, 15.15, 22.31], [-1.44, 11.72, 22.81], [-2.88, 10.19, 23.32], [-1.44, 14.82, 23.83], [1.44, 2.62, 2.39], [0.0, 4.21, 2.54], [1.44, 7.66, 3.28], [0.0, 1.48, 3.46], [1.44, 4.84, 4.13], [0.0, 6.5, 4.41], [1.44, 2.04, 5.08], [0.0, 3.72, 5.4], [1.44, 7.05, 6.02], [0.0, 0.94, 6.35], [1.44, 4.28, 6.98], [0.0, 5.95, 7.3], [1.45, 1.51, 7.94], [0.0, 3.18, 8.28], [1.44, 6.5, 8.89], [0.0, 0.38, 9.21], [1.43, 3.9, 9.68], [0.0, 5.41, 10.18], [1.46, 0.69, 10.72], [1.57, 2.6, 11.18], [1.42, 6.07, 11.67], [0.0, 14.73, 14.11], [0.0, 7.6, 12.08], [1.53, 4.93, 13.36], [1.49, 2.8, 14.42], [1.47, 0.82, 14.48], [1.44, 5.15, 15.44], [0.0, 3.54, 15.7], [1.46, 0.08, 16.41], [0.0, 6.29, 16.54], [1.44, 2.93, 17.26], [0.0, 1.25, 17.52], [1.44, 5.73, 18.17], [0.0, 4.05, 18.52], [1.44, 0.72, 19.12], [0.0, 6.83, 19.44], [1.44, 3.5, 20.09], [0.0, 1.83, 20.4], [1.44, 6.26, 21.04], [0.0, 4.61, 21.4], [1.44, 1.29, 21.98], [0.0, 7.38, 22.31], [1.44, 3.95, 22.81], [0.0, 2.42, 23.32], [1.44, 7.05, 23.82], [1.44, 10.38, 2.39], [0.0, 11.98, 2.54], [1.44, 15.43, 3.28], [0.0, 9.24, 3.47], [1.44, 12.61, 4.13], [0.0, 14.27, 4.41], [1.44, 9.81, 5.08], [0.0, 11.49, 5.41], [1.44, 14.81, 6.02], [0.0, 8.72, 6.36], [1.44, 12.04, 7.0], [0.0, 13.71, 7.31], [1.44, 9.28, 7.96], [0.0, 10.95, 8.32], [1.45, 14.25, 8.9], [0.0, 8.17, 9.23], [1.43, 11.61, 9.73], [0.0, 13.16, 10.26], [1.43, 8.49, 10.76], [1.4, 10.39, 11.39], [1.44, 13.92, 11.69], [0.0, 11.78, 12.08], [0.0, 15.45, 12.08], [1.44, 12.74, 13.4], [1.44, 10.67, 14.21], [1.43, 8.73, 14.48], [1.46, 12.89, 15.49], [0.0, 11.32, 15.62], [1.44, 7.87, 16.36], [0.0, 14.06, 16.51], [1.44, 10.7, 17.23], [0.0, 9.03, 17.49], [1.44, 13.49, 18.17], [0.0, 11.82, 18.5], [1.44, 8.49, 19.11], [0.0, 14.59, 19.44], [1.44, 11.27, 20.09], [0.0, 9.6, 20.4], [1.44, 14.03, 21.04], [0.0, 12.37, 21.39], [1.44, 9.06, 21.98], [0.0, 15.15, 22.31], [1.44, 11.72, 22.81], [0.0, 10.19, 23.32], [1.44, 14.82, 23.83], [4.33, 10.38, 2.39], [2.88, 11.98, 2.54], [4.33, 15.43, 3.28], [2.88, 9.24, 3.46], [4.33, 12.61, 4.13], [2.88, 14.27, 4.41], [4.33, 9.81, 5.08], [2.88, 11.49, 5.4], [4.33, 14.82, 6.02], [2.88, 8.71, 6.35], [4.32, 12.05, 6.98], [2.88, 13.72, 7.31], [4.32, 9.28, 7.94], [2.88, 10.96, 8.29], [4.33, 14.27, 8.89], [2.88, 8.16, 9.22], [4.34, 11.68, 9.68], [2.88, 13.14, 10.25], [4.31, 8.46, 10.72], [4.2, 10.37, 11.18], [4.35, 13.84, 11.67], [2.86, 11.74, 12.05], [2.91, 15.38, 12.05], [4.24, 12.7, 13.36], [4.28, 10.56, 14.42], [4.3, 8.59, 14.48], [4.33, 12.92, 15.44], [2.86, 11.32, 15.64], [4.31, 7.85, 16.41], [2.89, 14.05, 16.57], [4.33, 10.7, 17.26], [2.88, 9.03, 17.5], [4.33, 13.5, 18.17], [2.88, 11.82, 18.51], [4.33, 8.49, 19.12], [2.88, 14.6, 19.44], [4.33, 11.27, 20.09], [2.88, 9.6, 20.4], [4.33, 14.03, 21.04], [2.88, 12.37, 21.4], [4.33, 9.06, 21.98], [2.88, 15.15, 22.31], [4.33, 11.72, 22.81], [2.88, 10.19, 23.32], [4.33, 14.82, 23.82], [0.0, 2.84, 12.99]], "top_of_the_easiest_route_A": [[-1.44, 10.6, 0.33], [-1.44, 12.62, 1.13], [-1.44, 14.56, 1.42], [-1.44, 12.93, 24.48], [-1.44, 9.42, 24.72], [-2.88, 11.55, 25.09], [-2.88, 7.93, 25.13], [1.44, 2.83, 0.33], [1.44, 4.85, 1.13], [1.44, 6.79, 1.42], [1.44, 5.16, 24.48], [1.44, 1.65, 24.72], [0.0, 3.78, 25.09], [0.0, 0.16, 25.13], [1.44, 10.6, 0.33], [1.44, 12.62, 1.13], [1.44, 14.56, 1.42], [1.44, 12.93, 24.48], [1.44, 9.42, 24.72], [0.0, 11.55, 25.09], [0.0, 7.93, 25.13], [4.33, 10.6, 0.33], [4.33, 12.62, 1.13], [4.33, 14.56, 1.42], [4.33, 12.93, 24.48], [4.33, 9.42, 24.72], [2.88, 11.55, 25.09], [2.88, 7.93, 25.13], [-1.44, 10.38, 2.39], [-2.88, 11.97, 2.54], [-1.44, 15.42, 3.28], [-2.88, 9.23, 3.47], [-1.44, 12.59, 4.14], [-2.88, 14.26, 4.41], [-1.44, 9.79, 5.08], [-2.88, 11.47, 5.41], [-1.44, 14.79, 6.02], [-2.88, 8.69, 6.36], [-1.44, 12.02, 6.99], [-2.88, 13.69, 7.31], [-1.44, 9.26, 7.96], [-2.88, 10.92, 8.3], [-1.44, 14.23, 8.88], [-2.88, 8.14, 9.23], [-1.44, 11.58, 9.72], [-2.88, 13.12, 10.23], [-1.44, 8.46, 10.75], [-1.45, 10.36, 11.36], [-1.43, 13.88, 11.61], [-2.88, 11.72, 12.02], [-2.88, 15.39, 11.98], [-1.4, 12.64, 13.3], [-1.45, 10.68, 14.2], [-1.45, 8.74, 14.47], [-1.46, 12.96, 15.46], [-2.88, 11.35, 15.61], [-1.44, 7.9, 16.35], [-2.88, 14.03, 16.74], [-1.44, 10.72, 17.21], [-2.88, 9.06, 17.48], [-1.42, 13.5, 18.22], [-2.88, 11.81, 18.52], [-1.44, 8.51, 19.11], [-2.88, 14.62, 19.48], [-1.44, 11.28, 20.09], [-2.88, 9.61, 20.4], [-1.44, 14.04, 21.05], [-2.88, 12.38, 21.4], [-1.44, 9.06, 21.98], [-2.88, 15.16, 22.32], [-1.44, 11.72, 22.81], [-2.88, 10.19, 23.32], [-1.44, 14.82, 23.83], [1.44, 2.61, 2.39], [0.0, 4.2, 2.54], [1.44, 7.65, 3.28], [0.0, 1.46, 3.47], [1.44, 4.82, 4.14], [0.0, 6.49, 4.41], [1.44, 2.02, 5.08], [0.0, 3.7, 5.41], [1.44, 7.02, 6.02], [0.0, 0.92, 6.35], [1.44, 4.25, 6.99], [-0.0, 5.92, 7.31], [1.44, 1.49, 7.96], [-0.0, 3.15, 8.3], [1.44, 6.46, 8.88], [0.0, 0.37, 9.22], [1.44, 3.81, 9.71], [-0.01, 5.34, 10.23], [1.44, 0.69, 10.75], [1.45, 2.59, 11.36], [1.43, 6.11, 11.61], [-0.01, 3.96, 12.01], [-0.0, 7.6, 12.07], [1.4, 4.87, 13.3], [1.45, 2.92, 14.2], [1.45, 0.98, 14.47], [1.46, 5.19, 15.46], [-0.0, 3.59, 15.59], [1.44, 0.13, 16.35], [-0.0, 6.32, 16.56], [1.44, 2.95, 17.21], [-0.0, 1.29, 17.48], [1.42, 5.74, 18.22], [-0.0, 4.07, 18.49], [1.44, 0.74, 19.11], [-0.01, 6.85, 19.44], [1.44, 3.51, 20.09], [-0.0, 1.84, 20.39], [1.44, 6.28, 21.05], [-0.0, 4.61, 21.39], [1.44, 1.3, 21.98], [-0.0, 7.39, 22.31], [1.44, 3.95, 22.81], [-0.0, 2.42, 23.32], [1.44, 7.05, 23.83], [1.44, 10.38, 2.39], [0.0, 11.97, 2.54], [1.44, 15.42, 3.28], [0.0, 9.23, 3.47], [1.44, 12.59, 4.14], [0.0, 14.26, 4.41], [1.44, 9.79, 5.08], [0.0, 11.47, 5.41], [1.44, 14.79, 6.03], [0.0, 8.69, 6.35], [1.44, 12.02, 7.0], [0.0, 13.69, 7.31], [1.44, 9.26, 7.95], [0.0, 10.92, 8.3], [1.44, 14.23, 8.9], [-0.0, 8.14, 9.22], [1.45, 11.57, 9.72], [0.01, 13.11, 10.23], [1.42, 8.49, 10.72], [1.44, 10.37, 11.4], [1.44, 13.88, 11.66], [0.01, 11.72, 12.01], [0.01, 15.37, 12.07], [1.44, 12.71, 13.36], [1.45, 10.73, 14.18], [1.39, 8.8, 14.46], [1.44, 12.96, 15.44], [0.0, 11.36, 15.59], [1.44, 7.9, 16.37], [0.0, 14.09, 16.56], [1.44, 10.73, 17.2], [0.0, 9.06, 17.48], [1.44, 13.52, 18.16], [0.0, 11.83, 18.49], [1.44, 8.52, 19.12], [0.01, 14.62, 19.44], [1.44, 11.28, 20.08], [0.0, 9.61, 20.39], [1.44, 14.04, 21.04], [0.0, 12.38, 21.39], [1.44, 9.07, 21.98], [0.0, 15.16, 22.31], [1.44, 11.72, 22.81], [0.0, 10.19, 23.32], [1.44, 14.82, 23.82], [4.33, 10.38, 2.39], [2.88, 11.97, 2.54], [4.33, 15.42, 3.28], [2.88, 9.23, 3.46], [4.33, 12.59, 4.14], [2.88, 14.26, 4.41], [4.33, 9.79, 5.08], [2.88, 11.47, 5.41], [4.33, 14.79, 6.03], [2.88, 8.69, 6.35], [4.33, 12.02, 7.0], [2.88, 13.69, 7.31], [4.33, 9.26, 7.95], [2.88, 10.92, 8.3], [4.32, 14.23, 8.9], [2.88, 8.14, 9.21], [4.32, 11.57, 9.72], [2.88, 13.1, 10.24], [4.35, 8.49, 10.72], [4.33, 10.37, 11.4], [4.33, 13.88, 11.66], [2.88, 11.74, 12.02], [2.88, 15.37, 12.07], [4.33, 12.71, 13.36], [4.32, 10.73, 14.18], [4.38, 8.8, 14.46], [4.33, 12.96, 15.44], [2.88, 11.36, 15.6], [4.33, 7.9, 16.37], [2.88, 14.08, 16.54], [4.33, 10.73, 17.2], [2.88, 9.06, 17.49], [4.32, 13.52, 18.16], [2.88, 11.84, 18.48], [4.33, 8.52, 19.12], [2.88, 14.61, 19.43], [4.32, 11.28, 20.08], [2.88, 9.62, 20.4], [4.32, 14.04, 21.04], [2.88, 12.38, 21.39], [4.33, 9.07, 21.98], [2.88, 15.16, 22.31], [4.33, 11.72, 22.81], [2.88, 10.19, 23.32], [4.33, 14.82, 23.82], [2.88, 6.65, 14.34]]}, "notes_on_the_results": {"doubts": ["For Ru as an interstitial, at the boundary: its route along [4-510] passes a form with an atom on another element's site, and such routes weren't sought systematically.", "For Ru as an interstitial, at the boundary: its lowest form also has N of the clean cell over 0.7 Å from any site, as when the guest pushes an atom aside or takes its place. Its routes don't pass that form, so its barriers assume equilibrium between the forms, and leaving it may take more.", "For Ru as an interstitial, in the perfect crystal: its route in any direction passes a form with an atom on another element's site, and such routes weren't sought systematically."]}, "run_times": ["search for forms and paths on the learned potential PET-MAD, 2 runs (209 atoms): 90 to 12,473 s each on 16 vCPUs (AMD EPYC, AMD EPYC 9755).", "r²SCAN relaxations of forms, paths and saddles in the DFT code, 26 runs (209 atoms): 32 to 366 s each on one H100.", "force constants on the learned potential PET-MAD, from which DFT's optimiser starts, 23 runs (209 atoms): 60 to 584 s each on 8 vCPUs (AMD EPYC, AMD EPYC 9755, Intel Xeon).", "search for forms and paths on the learned potential PET-MAD, 30 runs (129 to 209 atoms): 2 to 1,258 s each on 8 vCPUs (AMD EPYC, AMD EPYC 9755, Intel Xeon).", "r²SCAN single point, with a search for lower electronic states, in the DFT code, 22 runs (129 to 433 atoms): 38 to 117 s each on one H100.", "PBEsol stresses of the perfect crystal, for its lattice, in the DFT code (2 atoms): 7 s on 16 vCPUs (AMD EPYC).", "PBEsol single point, with a search for lower electronic states, in the DFT code, 6 runs (129 to 209 atoms): 30 to 46 s each on one H100.", "RPBE stresses of the perfect crystal, for its lattice, in the DFT code (2 atoms): 10 s on 16 vCPUs (AMD EPYC).", "RPBE single point, with a search for lower electronic states, in the DFT code, 6 runs (129 to 209 atoms): 30 to 44 s each on one H100.", "r²SCAN single point, with a search for lower electronic states, in the DFT code, 2 runs (128 to 208 atoms): 491 to 4,713 s each on 16 vCPUs (AMD EPYC, AMD EPYC 9755).", "PBEsol single point, with a search for lower electronic states, in the DFT code, 2 runs (128 to 208 atoms): 308 to 1,397 s each on 16 vCPUs (AMD EPYC, Intel Xeon 6975P-C).", "RPBE single point, with a search for lower electronic states, in the DFT code, 2 runs (128 to 208 atoms): 261 to 1,373 s each on 16 vCPUs (AMD EPYC, Intel Xeon 6975P-C).", "r²SCAN relaxations of forms, paths and saddles in the DFT code, 18 runs (129 atoms): 277 to 9,023 s each on 8 vCPUs (AMD EPYC 9755).", "r²SCAN relaxation (129 atoms): 410 s on 8 vCPUs (AMD EPYC 9755).", "r²SCAN relaxation (433 atoms): 55 s on one H100."]}